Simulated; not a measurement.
{"formula": "RbNaHfCl6", "space_group": "P-31c", "property": "Bader charges", "method": {"name": "r²SCAN+rVV10, with Bader's analysis of the density", "program": "our DFT code", "known_error": "In our tests on over 100 crystals, our DFT code's and VASP's mean charges of an element differed by 0.01 e in the median, and by about 0.3 e at most, in perchlorates, where our DFT code's match a calculation with all the electrons."}, "notes": ["A Bader charge is not an oxidation state: in a salt it's usually smaller, and in an alloy it also counts how the atoms share the space.", "Our own script averages the atoms' charges, and gives any maximum of the density on a bond between two like atoms of a non-metal or metalloid to those atoms.", "The values leave out spin–orbit coupling.", "The remaining notes are on the crystal's structure and ground state.", "The gap of a halide in r²SCAN+rVV10 is typically 25 to 35% too narrow, by our tests."], "values": {"mean_charges_e": {"Rb": 0.89, "Na": 0.88, "Hf": 2.52, "Cl": -0.72}, "mean_basin_volumes_Å3": {"Rb": 28.9, "Na": 9.1, "Hf": 11.4, "Cl": 35.3}}, "structure": {"cell": {"a": 6.89, "c": 13.55}, "sites": [["Rb", "2b", 0, 0, 0], ["Na", "2c", "1/3", "2/3", 0.25], ["Hf", "2d", "2/3", "1/3", 0.25], ["Cl", "12i", 0.033, 0.3882, 0.6444]], "relaxed_in": "r²SCAN+rVV10", "starting_structure": "a calculated one from the Alexandria database"}, "ground_state": {"method": "r²SCAN+rVV10", "program": "our DFT code", "energy_above_hull_meV_per_atom": 38, "magnetic_order": "none"}, "notes_on_the_results": {"notes": ["The basins leave out 6% of the cell, where the density is under 0.001 electrons per bohr³."]}, "run_times": {"this_property": ["Our DFT code, r²SCAN+rVV10 single point with Bader charges (18 atoms, 75 k-points): 52 s on 4 vCPUs (Intel Xeon)."]}}